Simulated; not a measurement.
{"formula": "Pd2Cu5Au2", "space_group": "C2/m", "property": "orbital make-up of the electronic states", "method": {"name": "r²SCAN, with Löwdin's projections of the states", "program": "our DFT code", "known_error": "In our tests on 61 crystals, our DFT code and VASP agreed within 0.05 eV on a centre and 1 point on a share nine times in ten, but another choice of orbitals often changes a share by 10 to 60% of itself, and typically moves a centre by 0.1 eV, or by 0.3 for an early metal's d and 0.7 for a metal's p."}, "notes": ["Our DFT code projects the states on free atoms' orbitals, made orthogonal by Löwdin's method, and our own script averages over energy, so counts and shares are approximate.", "A shell's centre is the mean energy of the middle 80% of its filled states, over all its element's atoms, and its marks are the means around their 10% and 90% points. Its count includes its share of the bonds, so a formally empty shell has one too.", "Energies are from the Fermi level, and states are counted down to −12 eV. A shell may have gaps between its marks, so its centre is a mean and needn't be a level. Weight in a distant band can pull a mark far out, and the centre too.", "Densities of states are of both spins, and are converged to about 5%, except beside narrow peaks and in dips. Those at the Fermi level are averaged over about 0.1 eV, so beside a steep edge they take in its tail.", "These states are calculated without spin–orbit coupling, which would split Au 5d."], "caution": "Some of these results are doubtful; see the notes after them.", "structure": {"cell": {"a": 10.776, "b": 2.814, "c": 8.399, "beta": 105.53}, "sites": [["Pd", "4i", 0.3207, 0, 0.7795], ["Cu", "2a", 0, 0, 0], ["Cu", "4i", 0.3309, 0, 0.4558], ["Cu", "4i", 0.333, 0, 0.0934], ["Au", "4i", 0.0108, 0, 0.6762]], "relaxed_in": "r²SCAN", "starting_structure": "a calculated one from the Alexandria database"}, "values": {"filled_shells": {"Pd 4d": {"electrons_per_atom": 9.5, "centre_eV": -2.66, "lower_mark_eV": -4.8, "upper_mark_eV": -1.0}, "Cu 3d": {"electrons_per_atom": 9.8, "centre_eV": -2.51, "lower_mark_eV": -4.2, "upper_mark_eV": -1.3}, "Au 5d": {"electrons_per_atom": 9.7, "centre_eV": -4.76, "lower_mark_eV": -6.4, "upper_mark_eV": -2.0}}, "states_at_the_fermi_level_per_eV_per_atom": 0.29, "mean_states_per_eV_per_atom_in_ranges_from_the_fermi_level": {"−1.5 to 0 eV": 1.1, "−0.3 to 0 eV": 0.34, "0 to 0.3 eV": 0.28, "0 to 1.5 eV": 0.27}, "shares_at_the_fermi_level_percent": {"Cu 3d": 21, "Pd 4d": 20, "Au 5d": 6, "the rest": 52}, "states_at_the_fermi_level_per_eV_per_atom_of_its_element": {"Pd 4d": 0.27, "Cu 3d": 0.11, "Au 5d": 0.085}}, "ground_state": {"method": "r²SCAN", "program": "our DFT code", "energy_above_hull_meV_per_atom": 48, "magnetic_order": "none"}, "notes_on_the_results": {"notes": ["Within 1.5 eV of the Fermi level the density of states, per eV and atom and averaged over about 0.1 eV, is highest (2.34) at the lower end of that range. Within 1.5 eV of the Fermi level it is lowest (0.25) at +0.60 eV.", "The rest of the states lies in shells that aren't named, such as most elements' outer s, or in no orbital, as between the atoms. At the Fermi level it is so large that the named shells are a poor description. Most metals' empty p shells aren't projected on, so their neighbours' counts and shares take in part of that weight."]}, "run_times": {"this_property": ["Our DFT code, r²SCAN single point with density of states (9 atoms, 845 k-points, 4,608-point k-mesh for the density of states): 99 s on 16 vCPUs (Intel Xeon)."]}}